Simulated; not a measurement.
{"material": "Sb(0001) on CaF₂(111) (fluorite structure)", "family": "metal films on oxides and halides", "design": {"metal": "Sb(0001)", "substrate": "CaF2(111)"}, "interface": "Sb(0001) on CaF₂(111) (fluorite structure)", "metal_structure": "α-arsenic", "model": "A clean film on a clean face, at 0 K. It is strained to a common cell with at least six of its atoms to a layer, and never to a smaller one or a multiple of that, even where the two lattices match, so it usually meets the face at many different sites. The work of adhesion is the work to part them, or twice the metal's surface energy if that is less. The contact angle follows from it by the Young–Dupré equation.", "method": "r²SCAN+rVV10 with PAW, in the DFT code. The learned potential PET-MAD searched for the face's reconstruction and the film's placing, and DFT relaxed the lowest that it found, with the ceramic's lower half held and the film's outer layers rigid. There is no dipole correction. Each material's crystal, the ceramic's surface energy and the metal's were calculated once beforehand, and aren't among this design's timed runs. The crystals are from the DFT code, and a surface energy whose method isn't given above is from the DFT code.", "check_against_measurements": {"summary": "The work of adhesion was compared with published wetting, mostly read at second hand (Harding 1970, Ogino 1973, Li 1992, Gladkikh 2015, and others). Nearly all is of liquid drops, whose works were divided by 0.78, the median ratio of the liquids' measured tensions to the calculated surface energies. On 46 pairs, changes were 0.73 J/m² off, against 0.84 for predicting none, but changes of substrate alone were no better than predicting none, and Fe, Co and Ni on silica came out about 1 J/m² too low. So the least change is supported only for a change of metal. A single contact angle, fitted to all pairs, does better, at 0.60. Pairs that reacted in the laboratory were left out, though some are allowed here, such as Ti on MgO. The angle was not scored, and the height and the barrier are unchecked. Three pairs that were found later, on Y₂O₃ and BaTiO₃, were missed by 0.4 to 0.6 J/m², and leave those figures nearly as they are. Only 16 of the listed crystals were compared, so the rest are unchecked, as are films of Sb, Bi and compounds.", "properties": {"work of adhesion": {"bar": "missed, with an error in a change of 0.73 J/m² where at most 0.45 was allowed, and 73% of signs right where 80% were needed", "least_change_taken_as_resolved": "0.8 J/m²"}}, "failed": {"a work of adhesion's change between two substrates": "an error in a change of 0.68 J/m², against a bar of 0.45 and 0.60 for predicting no change"}}, "work_of_adhesion_J_per_m2": 0.21, "work_to_part_J_per_m2": 0.21, "work_to_part_before_sides_relax_J_per_m2": 0.21, "work_to_part_by_PET_MAD_J_per_m2": 0.14, "given_back_as_sides_relax_J_per_m2": {"film": 0.0, "ceramic": 0.0}, "contact_angle_degrees": 108, "metal_surface_energy_J_per_m2": 0.3, "ceramic_surface_energy_mean_of_both_faces_J_per_m2": 0.6, "first_layer_above_highest_ceramic_atom_angstrom": 2.98, "first_layer_to_nearest_ceramic_atom": {"Sb–F": {"least_angstrom": 3.19, "mean_angstrom": 3.37, "film_atoms": 7, "film_atoms_near_the_least": 6, "near_means_within_angstrom": 0.35}, "Sb–Ca": {"least_angstrom": 3.78, "mean_angstrom": 4.01, "film_atoms": 7, "film_atoms_near_the_least": 7, "near_means_within_angstrom": 0.35}}, "in_the_top_angstrom_of_a_cell_of_the_bare_face": "1 F and 1 Ca", "area_angstrom2": 114.3, "film_principal_strains": [0.0034, 0.0034], "angle_as_laid_between_film_shortest_in_plane_bond_and_face_shortest_repeat_degrees": 19.1, "k_mesh": [3, 3, 1], "electron_barrier_with_HSE06_edges_eV": 4.16, "ceramic_HSE06_gap_on_its_mesh_eV": 9.52, "barrier_range_over_the_middle_atoms_eV": 0.16, "barrier_definition": "The bulk's HSE06 conduction edge, lined up on the electrostatic potential at the slab's middle atoms, less the slab's r²SCAN+rVV10 Fermi level. The range is the span of those atoms' line-ups. That span is between single sites of a thin, relaxed slab, and isn't the mean's error. In 173 test designs the innermost atoms alone moved the mean by at most about 0.25 eV.", "crystals": ["Sb is indexed in R-3m, with a = 4.328 Å, c = 11.344 Å, as DFT relaxed it. It started from the Crystallography Open Database's entry 9009655, which PET-MAD relaxed first."], "structure_relaxed_by_PET_MAD": {"cell_angstrom": [[11.489, 0.0, 0.0], [5.745, 9.95, 0.0], [0.0, 0.0, 31.203]], "elements": ["F", "F", "F", "F", "F", "F", "F", "F", "F", "Ca", "Ca", "Ca", "Ca", "Ca", "Ca", "Ca", "Ca", "Ca", "F", "F", "F", "F", "F", "F", "F", "F", "F", "F", "F", "F", "F", "F", "F", "F", "F", "F", "Ca", "Ca", "Ca", "Ca", "Ca", "Ca", "Ca", "Ca", "Ca", "F", "F", "F", "F", "F", "F", "F", "F", "F", "F", "F", "F", "F", "F", "F", "F", "F", "F", "Ca", "Ca", "Ca", "Ca", "Ca", "Ca", "Ca", "Ca", "Ca", "F", "F", "F", "F", "F", "F", "F", "F", "F", "Sb", "Sb", "Sb", "Sb", "Sb", "Sb", "Sb", "Sb", "Sb", "Sb", "Sb", "Sb", "Sb", "Sb", "Sb", "Sb", "Sb", "Sb", "Sb", "Sb", "Sb", "Sb", "Sb", "Sb", "Sb", "Sb", "Sb", "Sb", "Sb", "Sb", "Sb", "Sb", "Sb", "Sb", "Sb", "Sb", "Sb", "Sb", "Sb", "Sb", "Sb", "Sb"], "positions_angstrom": [[3.834, 2.212, 5.5], [5.749, 5.528, 5.5], [7.664, 8.845, 5.5], [7.664, 2.212, 5.5], [9.579, 5.528, 5.5], [11.494, 8.845, 5.5], [11.494, 2.212, 5.5], [13.409, 5.528, 5.5], [15.324, 8.845, 5.5], [1.916, 1.104, 6.313], [3.831, 4.42, 6.313], [5.746, 7.737, 6.313], [5.746, 1.104, 6.313], [7.661, 4.42, 6.313], [9.576, 7.737, 6.313], [9.576, 1.104, 6.313], [11.491, 4.42, 6.313], [13.406, 7.737, 6.313], [5.747, 9.95, 7.116], [1.917, 3.316, 7.116], [3.832, 6.633, 7.116], [9.577, 9.95, 7.116], [5.747, 3.316, 7.116], [7.662, 6.633, 7.116], [13.407, 9.95, 7.116], [9.577, 3.316, 7.116], [11.492, 6.633, 7.116], [1.916, 1.105, 8.659], [3.83, 4.422, 8.659], [5.745, 7.739, 8.659], [5.745, 1.105, 8.659], [7.66, 4.422, 8.659], [9.575, 7.739, 8.659], [9.575, 1.105, 8.659], [11.49, 4.422, 8.659], [13.405, 7.739, 8.659], [0.0, 0.0, 9.454], [1.915, 3.317, 9.454], [3.83, 6.633, 9.454], [3.83, 0.0, 9.454], [5.745, 3.317, 9.454], [7.66, 6.633, 9.454], [7.66, 0.0, 9.454], [9.574, 3.317, 9.454], [11.489, 6.633, 9.454], [3.831, 2.212, 10.282], [5.753, 5.524, 10.281], [7.659, 8.845, 10.282], [7.661, 2.212, 10.289], [9.575, 5.528, 10.282], [11.489, 8.856, 10.282], [11.482, 2.207, 10.282], [13.404, 5.529, 10.273], [15.318, 8.847, 10.282], [17.237, 9.945, 11.849], [13.391, 3.304, 11.832], [15.335, 6.631, 11.831], [9.565, 9.949, 11.848], [5.743, 3.309, 11.851], [7.661, 6.639, 11.847], [13.409, 9.952, 11.853], [9.569, 3.321, 11.853], [11.482, 6.65, 11.832], [3.821, 2.204, 12.606], [5.746, 5.52, 12.607], [7.656, 8.843, 12.608], [7.657, 2.211, 12.631], [9.568, 5.536, 12.608], [11.49, 8.852, 12.61], [11.478, 2.211, 12.609], [13.402, 5.529, 12.573], [15.326, 8.844, 12.608], [1.892, 1.106, 13.5], [3.801, 4.408, 13.445], [5.753, 7.72, 13.498], [5.735, 1.096, 13.491], [7.651, 4.431, 13.49], [9.579, 7.757, 13.499], [9.583, 1.107, 13.492], [11.488, 4.458, 13.452], [13.431, 7.723, 13.451], [11.715, 3.58, 16.507], [4.351, 5.054, 16.509], [8.428, 6.432, 16.47], [16.619, 9.316, 16.475], [12.508, 7.886, 16.509], [9.281, 10.726, 16.47], [7.614, 2.188, 16.538], [10.881, 5.971, 17.99], [14.997, 7.423, 17.994], [7.613, 8.826, 17.943], [10.082, 1.703, 18.023], [11.702, 10.246, 18.021], [2.705, 3.129, 17.992], [6.801, 4.572, 18.019], [1.044, 1.241, 20.412], [5.148, 2.662, 20.412], [9.251, 4.084, 20.412], [5.968, 6.926, 20.412], [13.354, 5.505, 20.412], [10.072, 8.348, 20.412], [14.175, 9.769, 20.412], [11.713, 3.61, 21.922], [4.327, 5.031, 21.922], [8.43, 6.453, 21.922], [16.637, 9.296, 21.922], [12.534, 7.874, 21.922], [9.251, 10.717, 21.922], [7.61, 2.188, 21.922], [10.892, 5.979, 24.193], [14.996, 7.4, 24.193], [7.61, 8.822, 24.193], [10.072, 1.714, 24.193], [11.713, 10.243, 24.193], [2.686, 3.136, 24.193], [6.789, 4.557, 24.193], [1.044, 1.241, 25.703], [5.148, 2.662, 25.703], [9.251, 4.084, 25.703], [5.968, 6.926, 25.703], [13.354, 5.505, 25.703], [10.072, 8.348, 25.703], [14.175, 9.769, 25.703]]}, "structure_relaxed_by_DFT": {"cell_angstrom": [[11.489, 0.0, 0.0], [5.745, 9.95, 0.0], [0.0, 0.0, 31.203]], "elements": ["F", "F", "F", "F", "F", "F", "F", "F", "F", "Ca", "Ca", "Ca", "Ca", "Ca", "Ca", "Ca", "Ca", "Ca", "F", "F", "F", "F", "F", "F", "F", "F", "F", "F", "F", "F", "F", "F", "F", "F", "F", "F", "Ca", "Ca", "Ca", "Ca", "Ca", "Ca", "Ca", "Ca", "Ca", "F", "F", "F", "F", "F", "F", "F", "F", "F", "F", "F", "F", "F", "F", "F", "F", "F", "F", "Ca", "Ca", "Ca", "Ca", "Ca", "Ca", "Ca", "Ca", "Ca", "F", "F", "F", "F", "F", "F", "F", "F", "F", "Sb", "Sb", "Sb", "Sb", "Sb", "Sb", "Sb", "Sb", "Sb", "Sb", "Sb", "Sb", "Sb", "Sb", "Sb", "Sb", "Sb", "Sb", "Sb", "Sb", "Sb", "Sb", "Sb", "Sb", "Sb", "Sb", "Sb", "Sb", "Sb", "Sb", "Sb", "Sb", "Sb", "Sb", "Sb", "Sb", "Sb", "Sb", "Sb", "Sb", "Sb", "Sb"], "positions_angstrom": [[3.834, 2.212, 5.5], [5.749, 5.528, 5.5], [7.664, 8.845, 5.5], [7.664, 2.212, 5.5], [9.579, 5.528, 5.5], [11.494, 8.845, 5.5], [11.494, 2.212, 5.5], [13.409, 5.528, 5.5], [15.324, 8.845, 5.5], [1.916, 1.104, 6.313], [3.831, 4.42, 6.313], [5.746, 7.737, 6.313], [5.746, 1.104, 6.313], [7.661, 4.42, 6.313], [9.576, 7.737, 6.313], [9.576, 1.104, 6.313], [11.491, 4.42, 6.313], [13.406, 7.737, 6.313], [5.747, 9.95, 7.116], [1.917, 3.316, 7.116], [3.832, 6.633, 7.116], [9.577, 9.95, 7.116], [5.747, 3.316, 7.116], [7.662, 6.633, 7.116], [13.407, 9.95, 7.116], [9.577, 3.316, 7.116], [11.492, 6.633, 7.116], [1.916, 1.105, 8.659], [3.83, 4.422, 8.659], [5.745, 7.739, 8.659], [5.745, 1.105, 8.659], [7.66, 4.422, 8.659], [9.575, 7.739, 8.659], [9.575, 1.105, 8.659], [11.49, 4.422, 8.659], [13.405, 7.739, 8.659], [0.0, 0.0, 9.454], [1.915, 3.317, 9.454], [3.83, 6.633, 9.454], [3.83, 0.0, 9.454], [5.745, 3.317, 9.454], [7.66, 6.633, 9.454], [7.66, 0.0, 9.454], [9.574, 3.317, 9.454], [11.489, 6.633, 9.454], [3.83, 2.21, 10.243], [5.751, 5.523, 10.243], [7.66, 8.844, 10.246], [7.66, 2.211, 10.246], [9.574, 5.529, 10.244], [11.491, 8.852, 10.244], [11.482, 2.208, 10.244], [13.405, 5.528, 10.235], [15.32, 8.845, 10.244], [17.237, 9.945, 11.79], [13.39, 3.303, 11.777], [15.339, 6.629, 11.778], [9.568, 9.948, 11.79], [5.747, 3.305, 11.794], [7.663, 6.638, 11.79], [13.412, 9.956, 11.796], [9.565, 3.321, 11.795], [11.484, 6.653, 11.778], [3.822, 2.195, 12.574], [5.748, 5.517, 12.576], [7.66, 8.844, 12.584], [7.659, 2.21, 12.599], [9.565, 5.542, 12.576], [11.497, 8.851, 12.579], [11.479, 2.215, 12.578], [13.405, 5.529, 12.541], [15.337, 8.846, 12.577], [1.886, 1.105, 13.386], [3.801, 4.396, 13.319], [5.76, 7.714, 13.386], [5.739, 1.096, 13.387], [7.654, 4.429, 13.386], [9.587, 7.762, 13.39], [9.584, 1.108, 13.386], [11.484, 4.463, 13.324], [13.443, 7.726, 13.326], [11.721, 3.581, 16.39], [4.349, 5.055, 16.391], [8.425, 6.427, 16.342], [16.616, 9.32, 16.346], [12.508, 7.883, 16.388], [9.285, 10.727, 16.344], [7.614, 2.19, 16.384], [10.879, 5.969, 17.874], [14.994, 7.422, 17.877], [7.613, 8.824, 17.817], [10.068, 1.706, 17.896], [11.711, 10.254, 17.893], [2.705, 3.13, 17.876], [6.804, 4.561, 17.892], [1.047, 1.243, 20.191], [5.15, 2.664, 20.191], [9.253, 4.085, 20.191], [5.971, 6.928, 20.191], [13.357, 5.507, 20.191], [10.074, 8.35, 20.191], [14.177, 9.771, 20.191], [11.715, 3.612, 21.701], [4.329, 5.033, 21.701], [8.433, 6.455, 21.701], [16.639, 9.298, 21.701], [12.536, 7.876, 21.701], [9.253, 10.719, 21.701], [7.612, 2.19, 21.701], [10.895, 5.981, 23.972], [14.998, 7.402, 23.972], [7.612, 8.824, 23.972], [10.074, 1.716, 23.972], [11.715, 10.245, 23.972], [2.688, 3.138, 23.972], [6.791, 4.559, 23.972], [1.047, 1.243, 25.482], [5.15, 2.664, 25.482], [9.253, 4.085, 25.482], [5.971, 6.928, 25.482], [13.357, 5.507, 25.482], [10.074, 8.35, 25.482], [14.177, 9.771, 25.482]]}, "run_times": ["search of a film's placings with PET-MAD (123 atoms): 73 s on 16 vCPUs (AMD EPYC).", "r²SCAN+rVV10 relaxation of a slab, 5 runs (42 to 123 atoms): 47 to 777 s each on 16 vCPUs (AMD EPYC).", "r²SCAN+rVV10 relaxation of a joined cell (123 atoms): 549 s on 16 vCPUs (Intel Xeon).", "r²SCAN+rVV10 relaxation of a bare slab, 2 runs (81 atoms): 63 to 123 s each on 16 vCPUs (AMD EPYC).", "r²SCAN+rVV10 relaxation of a bare film in the DFT code, 2 runs (42 atoms): 49 to 152 s each on 16 vCPUs (AMD EPYC, Intel Xeon).", "r²SCAN+rVV10 single point of a crystal (3 atoms): 4 s on 16 vCPUs (Intel Xeon).", "HSE06 single point of a crystal (3 atoms): 6 s on 16 vCPUs (AMD EPYC).", "r²SCAN+rVV10 single point of a joined cell (123 atoms): 98 s on 16 vCPUs (AMD EPYC)."]}